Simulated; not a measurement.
{"material": "amorphous Zn₀.₈Tm₀.₂O₀.₉₄N₀.₁ on GaN", "family": "amorphous insulators on GaN and silicon carbide", "design": {"channel": "GaN", "host": "Zn", "guest": "Tm", "share": 0.2, "nitrogen": 0.1}, "what": "one periodic stack of amorphous Zn₀.₈Tm₀.₂O₀.₉₄N₀.₁ and GaN(0001), with two interfaces", "formula": "Ga120Tm13Zn52H18N127O70", "method": "Quenched from the melt with the learned potential PET-MAD, and partly relaxed in r²SCAN (our DFT code) with the channel's inner planes held. The barriers use this stack's line-up, HSE06 edges for the channel, and dielectric-dependent PBE0 edges for the vibrating glass. The channel is two mirrored halves, whose backs are capped with hydrogen and face each other across a gap.", "check_against_measurements": {"summary": "Barriers for holes were compared with 18 photoemission values from three groups, mostly of simple oxides on GaN. A change of insulator within one group's values was 0.63 eV off, against 1.03 eV for predicting no change, but among the metal oxides alone it was hardly better than predicting no change. Barriers for electrons failed the same check (1.6 eV off, no better than no change), and oxynitrides, the interface's own dipole and the other properties are unchecked.", "properties": {"barrier for holes": {"bar": "missed, with an error in a change of 0.63 eV, where 0.5 was allowed and predicting no change gives 1.03", "least_change_taken_as_resolved": "0.65 eV"}}, "failed": {"barrier for electrons": "an error in a change of 1.63 eV, against a bar of 0.50 and 1.60 for predicting no change"}}, "known_limit": "Against 12 measured cases on GaN and SiC, ten of this method's conduction edges were within about 0.8 eV, as often high as low. MgO's was about 3 eV too low, and that of an oxide of Al and Ti 1.5 eV too high. So a change in the barrier for electrons between insulators was no better than predicting none. Where our DFT code holds a lanthanide's 4f shell in the core, it uses pslibrary's PAW files with an added f projector. That projector was set by agreement with VASP, so a repeat in VASP isn't wholly independent.", "caveats": ["The learned potential treated Tm as Lu. DFT has Tm with its 4f shell in the core, so the edges leave out any 4f levels.", "By our own rule, a cell is partly crystallised if its cations' strongest Bragg peak is over half a perfect crystal's. Glassy ones have 0.15 to 0.4 of it, and some lie between.", "The hybrid's gaps of these glasses can miss those of real films by about 2 eV either way. Silica's is 9.9 eV against a measured 8.9 (Afanas'ev and Stesmans, 2000), and MgO's barriers on GaN are 2.3 eV for holes and 0.1 for electrons, against a measured 1.2 and 2.8 (Supardan and colleagues, 2019)."], "against_photoemission": "This very pair wasn't compared. In the check's ZnO on GaN, the barrier for holes is 0.71 eV below one group's measured value. Nitrogen moves the valence edge, and this design may miss by another amount.", "quench_ps": 15.0, "partly_crystallised": false, "strongest_bragg_peak_of_the_cations": 0.342, "barriers_ev": {"electrons": -0.204, "holes": 0.082}, "r2scan_gap_at_one_k_point_ev": 1.607, "largest_force_left_ev_angstrom": 0.123, "structure_from_learned_potential": {"lattice_angstrom": [[9.567, 5.524, 0.0], [-9.567, 5.524, 0.0], [0.0, 0.0, 47.02]], "sites_fractional": [["Ga", 0.9926, 0.4945, 0.5961], ["Ga", 0.1654, 0.8309, 0.5954], ["Ga", 0.9969, 0.997, 0.596], ["Ga", 0.1601, 0.3294, 0.5967], ["Ga", 0.3227, 0.66, 0.5984], ["Ga", 0.3289, 0.1639, 0.5965], ["Ga", 0.492, 0.4942, 0.5969], ["Ga", 0.6609, 0.8312, 0.5951], ["Ga", 0.4977, 0.0014, 0.5966], ["Ga", 0.6646, 0.3318, 0.597], ["Ga", 0.8316, 0.6668, 0.5963], ["Ga", 0.829, 0.1616, 0.5985], ["N", 0.1599, 0.6611, 0.5827], ["N", 0.3319, 0.9995, 0.5828], ["N", 0.163, 0.1645, 0.583], ["N", 0.3273, 0.4966, 0.5833], ["N", 0.4921, 0.8302, 0.5835], ["N", 0.4971, 0.3305, 0.5834], ["N", 0.6611, 0.6628, 0.5836], ["N", 0.8298, 0.9976, 0.5833], ["N", 0.6659, 0.1655, 0.5837], ["N", 0.8283, 0.4987, 0.5829], ["N", 0.998, 0.8318, 0.5826], ["N", 0.9931, 0.3275, 0.5833], ["Ga", 0.1662, 0.6658, 0.5414], ["Ga", 0.3335, 0.0002, 0.5413], ["Ga", 0.1665, 0.1667, 0.5415], ["Ga", 0.3326, 0.4999, 0.5418], ["Ga", 0.4982, 0.8327, 0.5417], ["Ga", 0.4999, 0.333, 0.5417], ["Ga", 0.6659, 0.6658, 0.5416], ["Ga", 0.8332, 0.0004, 0.5415], ["Ga", 0.667, 0.1666, 0.5418], ["Ga", 0.8328, 0.4998, 0.5415], ["Ga", 0.9998, 0.8332, 0.5412], ["Ga", 0.999, 0.3323, 0.5417], ["N", 0.0, 0.5, 0.5279], ["N", 0.1667, 0.8333, 0.5279], ["N", 0.0, 0.0, 0.5279], ["N", 0.1667, 0.3333, 0.5279], ["N", 0.3333, 0.6667, 0.5279], ["N", 0.3333, 0.1667, 0.5279], ["N", 0.5, 0.5, 0.5279], ["N", 0.6667, 0.8333, 0.5279], ["N", 0.5, 0.0, 0.5279], ["N", 0.6667, 0.3333, 0.5279], ["N", 0.8333, 0.6667, 0.5279], ["N", 0.8333, 0.1667, 0.5279], ["Ga", 0.0, 0.5, 0.4862], ["Ga", 0.1667, 0.8333, 0.4862], ["Ga", 0.0, 0.0, 0.4862], ["Ga", 0.1667, 0.3333, 0.4862], ["Ga", 0.3333, 0.6667, 0.4862], ["Ga", 0.3333, 0.1667, 0.4862], ["Ga", 0.5, 0.5, 0.4862], ["Ga", 0.6667, 0.8333, 0.4862], ["Ga", 0.5, 0.0, 0.4862], ["Ga", 0.6667, 0.3333, 0.4862], ["Ga", 0.8333, 0.6667, 0.4862], ["Ga", 0.8333, 0.1667, 0.4862], ["N", 0.1667, 0.6667, 0.4726], ["N", 0.3333, 1.0, 0.4726], ["N", 0.1667, 0.1667, 0.4726], ["N", 0.3333, 0.5, 0.4726], ["N", 0.5, 0.8333, 0.4726], ["N", 0.5, 0.3333, 0.4726], ["N", 0.6667, 0.6667, 0.4726], ["N", 0.8333, 1.0, 0.4726], ["N", 0.6667, 0.1667, 0.4726], ["N", 0.8333, 0.5, 0.4726], ["N", 0.0, 0.8333, 0.4726], ["N", 1.0, 0.3333, 0.4726], ["Ga", 0.1667, 0.6667, 0.431], ["Ga", 0.3333, 1.0, 0.431], ["Ga", 0.1667, 0.1667, 0.431], ["Ga", 0.3333, 0.5, 0.431], ["Ga", 0.5, 0.8333, 0.431], ["Ga", 0.5, 0.3333, 0.431], ["Ga", 0.6667, 0.6667, 0.431], ["Ga", 0.8333, 1.0, 0.431], ["Ga", 0.6667, 0.1667, 0.431], ["Ga", 0.8333, 0.5, 0.431], ["Ga", 0.0, 0.8333, 0.431], ["Ga", 1.0, 0.3333, 0.431], ["N", 0.0, 0.5, 0.4174], ["N", 0.1667, 0.8333, 0.4174], ["N", 0.0, 0.0, 0.4174], ["N", 0.1667, 0.3333, 0.4174], ["N", 0.3333, 0.6667, 0.4174], ["N", 0.3333, 0.1667, 0.4174], ["N", 0.5, 0.5, 0.4174], ["N", 0.6667, 0.8333, 0.4174], ["N", 0.5, 0.0, 0.4174], ["N", 0.6667, 0.3333, 0.4174], ["N", 0.8333, 0.6667, 0.4174], ["N", 0.8333, 0.1667, 0.4174], ["Ga", 0.0, 0.5, 0.3758], ["Ga", 0.1667, 0.8333, 0.3758], ["Ga", 0.0, 0.0, 0.3758], ["Ga", 0.1667, 0.3333, 0.3758], ["Ga", 0.3333, 0.6667, 0.3758], ["Ga", 0.3333, 0.1667, 0.3758], ["Ga", 0.5, 0.5, 0.3758], ["Ga", 0.6667, 0.8333, 0.3758], ["Ga", 0.5, 0.0, 0.3758], ["Ga", 0.6667, 0.3333, 0.3758], ["Ga", 0.8333, 0.6667, 0.3758], ["Ga", 0.8333, 0.1667, 0.3758], ["N", 0.1667, 0.6667, 0.3622], ["N", 0.3333, 1.0, 0.3622], ["N", 0.1667, 0.1667, 0.3622], ["N", 0.3333, 0.5, 0.3622], ["N", 0.5, 0.8333, 0.3622], ["N", 0.5, 0.3333, 0.3622], ["N", 0.6667, 0.6667, 0.3622], ["N", 0.8333, 1.0, 0.3622], ["N", 0.6667, 0.1667, 0.3622], ["N", 0.8333, 0.5, 0.3622], ["N", 0.0, 0.8333, 0.3622], ["N", 1.0, 0.3333, 0.3622], ["H", 0.3333, 1.0, 0.3405], ["H", 0.1667, 0.1667, 0.3405], ["H", 0.3333, 0.5, 0.3405], ["H", 0.5, 0.8333, 0.3405], ["H", 0.6667, 0.6667, 0.3405], ["H", 0.6667, 0.1667, 0.3405], ["H", 0.8333, 0.5, 0.3405], ["H", 0.0, 0.8333, 0.3405], ["H", 1.0, 0.3333, 0.3405], ["Ga", 0.0052, 0.5056, 0.0008], ["Ga", 0.1716, 0.8381, 0.0006], ["Ga", 0.0028, 0.0017, 0.0011], ["Ga", 0.1703, 0.3343, 0.0003], ["Ga", 0.3358, 0.6708, 0.0009], ["Ga", 0.3385, 0.1691, 0.0012], ["Ga", 0.5022, 0.5074, 0.9978], ["Ga", 0.6686, 0.8365, 0.001], ["Ga", 0.5038, 0.0037, 0.0004], ["Ga", 0.6696, 0.3414, 0.9999], ["Ga", 0.8339, 0.6715, 0.9995], ["Ga", 0.8351, 0.1697, 0.0004], ["N", 0.1699, 0.671, 0.0142], ["N", 0.3378, 0.003, 0.0143], ["N", 0.1697, 0.1682, 0.0138], ["N", 0.334, 0.5025, 0.0134], ["N", 0.5024, 0.8369, 0.0141], ["N", 0.5028, 0.3399, 0.0134], ["N", 0.6685, 0.6701, 0.0138], ["N", 0.8364, 0.0042, 0.0137], ["N", 0.6701, 0.173, 0.0132], ["N", 0.8375, 0.5059, 0.0132], ["N", 0.0022, 0.8351, 0.0136], ["N", 0.0029, 0.3359, 0.0131], ["Ga", 0.1673, 0.6673, 0.0555], ["Ga", 0.334, 0.0003, 0.0555], ["Ga", 0.1672, 0.167, 0.0554], ["Ga", 0.334, 0.5003, 0.055], ["Ga", 0.5003, 0.8338, 0.0555], ["Ga", 0.5007, 0.3349, 0.0549], ["Ga", 0.6666, 0.6665, 0.0551], ["Ga", 0.8337, 0.0004, 0.0554], ["Ga", 0.667, 0.1677, 0.0551], ["Ga", 0.8338, 0.5009, 0.055], ["Ga", 0.0001, 0.833, 0.0552], ["Ga", 0.0006, 0.3337, 0.0551], ["N", 0.0, 0.5, 0.0688], ["N", 0.1667, 0.8333, 0.0688], ["N", 0.0, 0.0, 0.0688], ["N", 0.1667, 0.3333, 0.0688], ["N", 0.3333, 0.6667, 0.0688], ["N", 0.3333, 0.1667, 0.0688], ["N", 0.5, 0.5, 0.0688], ["N", 0.6667, 0.8333, 0.0688], ["N", 0.5, 0.0, 0.0688], ["N", 0.6667, 0.3333, 0.0688], ["N", 0.8333, 0.6667, 0.0688], ["N", 0.8333, 0.1667, 0.0688], ["Ga", 0.0, 0.5, 0.1105], ["Ga", 0.1667, 0.8333, 0.1105], ["Ga", 0.0, 0.0, 0.1105], ["Ga", 0.1667, 0.3333, 0.1105], ["Ga", 0.3333, 0.6667, 0.1105], ["Ga", 0.3333, 0.1667, 0.1105], ["Ga", 0.5, 0.5, 0.1105], ["Ga", 0.6667, 0.8333, 0.1105], ["Ga", 0.5, 0.0, 0.1105], ["Ga", 0.6667, 0.3333, 0.1105], ["Ga", 0.8333, 0.6667, 0.1105], ["Ga", 0.8333, 0.1667, 0.1105], ["N", 0.1667, 0.6667, 0.1241], ["N", 0.3333, 1.0, 0.1241], ["N", 0.1667, 0.1667, 0.1241], ["N", 0.3333, 0.5, 0.1241], ["N", 0.5, 0.8333, 0.1241], ["N", 0.5, 0.3333, 0.1241], ["N", 0.6667, 0.6667, 0.1241], ["N", 0.8333, 1.0, 0.1241], ["N", 0.6667, 0.1667, 0.1241], ["N", 0.8333, 0.5, 0.1241], ["N", 0.0, 0.8333, 0.1241], ["N", 1.0, 0.3333, 0.1241], ["Ga", 0.1667, 0.6667, 0.1657], ["Ga", 0.3333, 1.0, 0.1657], ["Ga", 0.1667, 0.1667, 0.1657], ["Ga", 0.3333, 0.5, 0.1657], ["Ga", 0.5, 0.8333, 0.1657], ["Ga", 0.5, 0.3333, 0.1657], ["Ga", 0.6667, 0.6667, 0.1657], ["Ga", 0.8333, 1.0, 0.1657], ["Ga", 0.6667, 0.1667, 0.1657], ["Ga", 0.8333, 0.5, 0.1657], ["Ga", 0.0, 0.8333, 0.1657], ["Ga", 1.0, 0.3333, 0.1657], ["N", 0.0, 0.5, 0.1793], ["N", 0.1667, 0.8333, 0.1793], ["N", 0.0, 0.0, 0.1793], ["N", 0.1667, 0.3333, 0.1793], ["N", 0.3333, 0.6667, 0.1793], ["N", 0.3333, 0.1667, 0.1793], ["N", 0.5, 0.5, 0.1793], ["N", 0.6667, 0.8333, 0.1793], ["N", 0.5, 0.0, 0.1793], ["N", 0.6667, 0.3333, 0.1793], ["N", 0.8333, 0.6667, 0.1793], ["N", 0.8333, 0.1667, 0.1793], ["Ga", 0.0, 0.5, 0.2209], ["Ga", 0.1667, 0.8333, 0.2209], ["Ga", 0.0, 0.0, 0.2209], ["Ga", 0.1667, 0.3333, 0.2209], ["Ga", 0.3333, 0.6667, 0.2209], ["Ga", 0.3333, 0.1667, 0.2209], ["Ga", 0.5, 0.5, 0.2209], ["Ga", 0.6667, 0.8333, 0.2209], ["Ga", 0.5, 0.0, 0.2209], ["Ga", 0.6667, 0.3333, 0.2209], ["Ga", 0.8333, 0.6667, 0.2209], ["Ga", 0.8333, 0.1667, 0.2209], ["N", 0.1667, 0.6667, 0.2346], ["N", 0.3333, 1.0, 0.2346], ["N", 0.1667, 0.1667, 0.2346], ["N", 0.3333, 0.5, 0.2346], ["N", 0.5, 0.8333, 0.2346], ["N", 0.5, 0.3333, 0.2346], ["N", 0.6667, 0.6667, 0.2346], ["N", 0.8333, 1.0, 0.2346], ["N", 0.6667, 0.1667, 0.2346], ["N", 0.8333, 0.5, 0.2346], ["N", 0.0, 0.8333, 0.2346], ["N", 1.0, 0.3333, 0.2346], ["H", 0.3333, 1.0, 0.2562], ["H", 0.1667, 0.1667, 0.2562], ["H", 0.3333, 0.5, 0.2562], ["H", 0.5, 0.8333, 0.2562], ["H", 0.6667, 0.6667, 0.2562], ["H", 0.6667, 0.1667, 0.2562], ["H", 0.8333, 0.5, 0.2562], ["H", 0.0, 0.8333, 0.2562], ["H", 1.0, 0.3333, 0.2562], ["O", 0.9151, 0.0113, 0.8412], ["Zn", 0.5976, 0.5929, 0.8596], ["Zn", 0.4285, 0.1042, 0.726], ["N", 0.5991, 0.1698, 0.7471], ["O", 0.6795, 0.507, 0.6831], ["Zn", 0.4714, 0.5708, 0.7659], ["Tm", 0.0479, 0.5431, 0.8403], ["Tm", 0.6385, 0.3698, 0.8907], ["Zn", 0.9545, 0.8623, 0.8287], ["O", 0.3213, 0.1602, 0.636], ["O", 0.1713, 0.0396, 0.9118], ["O", 0.5549, 0.3965, 0.8513], ["O", 0.8045, 0.041, 0.7354], ["Zn", 0.0855, 0.793, 0.7105], ["O", 0.4371, 0.3343, 0.9051], ["Zn", 0.338, 0.5087, 0.9425], ["Zn", 0.3285, 0.1665, 0.8833], ["Zn", 0.2521, 0.2179, 0.7684], ["Zn", 0.6923, 0.1298, 0.8284], ["O", 0.0779, 0.5916, 0.7979], ["O", 0.3869, 0.525, 0.8571], ["N", 0.3642, 0.0418, 0.8569], ["Tm", 0.6489, 0.6629, 0.6595], ["O", 0.0112, 0.2107, 0.9027], ["Zn", 0.5025, 0.8437, 0.9431], ["Zn", 0.6758, 0.9196, 0.8853], ["O", 0.1134, 0.6845, 0.7405], ["O", 0.5125, 0.8114, 0.843], ["O", 0.7228, 0.0357, 0.796], ["Zn", 0.3748, 0.8747, 0.8368], ["O", 0.8135, 0.5057, 0.7411], ["O", 0.1586, 0.9442, 0.6833], ["Zn", 0.1939, 0.378, 0.8792], ["O", 0.9974, 0.6845, 0.9165], ["O", 0.3695, 0.9317, 0.7985], ["Zn", 0.8294, 0.9826, 0.655], ["O", 0.0177, 0.5138, 0.9611], ["O", 0.6673, 0.724, 0.7588], ["O", 0.1709, 0.8324, 0.6345], ["Zn", 0.1412, 0.6529, 0.6526], ["O", 0.0332, 0.1277, 0.6924], ["Tm", 0.6698, 0.6893, 0.9324], ["Zn", 0.9478, 0.6113, 0.7734], ["Zn", 0.6634, 0.1721, 0.6594], ["Zn", 0.6782, 0.1929, 0.9419], ["O", 0.6771, 0.3582, 0.96], ["O", 0.5372, 0.4596, 0.7448], ["O", 0.8228, 0.9062, 0.9084], ["Zn", 0.8947, 0.6647, 0.8816], ["Zn", 0.1783, 0.1598, 0.9435], ["O", 0.3316, 0.8704, 0.9094], ["Zn", 0.8567, 0.5201, 0.9422], ["O", 0.652, 0.8352, 0.635], ["O", 0.7212, 0.7309, 0.8309], ["O", 0.4829, 0.598, 0.6917], ["O", 0.7028, 0.5924, 0.8954], ["O", 0.0039, 0.9997, 0.9611], ["Zn", 0.7114, 0.9041, 0.8264], ["O", 0.9941, 0.9926, 0.6359], ["Zn", 0.3707, 0.3438, 0.8348], ["O", 0.4635, 0.8445, 0.7503], ["Zn", 0.9033, 0.9615, 0.7139], ["O", 0.7819, 0.8344, 0.6856], ["N", 0.3115, 0.658, 0.6392], ["Tm", 0.0106, 0.0298, 0.8834], ["O", 0.8531, 0.4956, 0.8587], ["O", 0.1434, 0.3185, 0.6362], ["O", 0.761, 0.5283, 0.7949], ["O", 0.9766, 0.4822, 0.6355], ["Zn", 0.0871, 0.9225, 0.7604], ["Zn", 0.2094, 0.8757, 0.8779], ["O", 0.2288, 0.7058, 0.8597], ["O", 0.0006, 0.6364, 0.682], ["Zn", 0.3727, 0.6827, 0.881], ["O", 0.6726, 0.8494, 0.9615], ["Zn", 0.0821, 0.29, 0.7162], ["Zn", 0.1975, 0.1098, 0.707], ["Zn", 0.7386, 0.1769, 0.7227], ["Zn", 0.8288, 0.5099, 0.6562], ["O", 0.516, 0.0093, 0.9608], ["O", 0.3149, 0.2961, 0.6856], ["Zn", 0.6404, 0.8725, 0.7456], ["Zn", 0.8727, 0.2515, 0.8799], ["O", 0.9748, 0.8134, 0.7911], ["Zn", 0.5171, 0.0546, 0.8801], ["O", 0.8168, 0.2871, 0.689], ["O", 0.4785, 0.1334, 0.6849], ["O", 0.5393, 0.1647, 0.9136], ["N", 0.2505, 0.0724, 0.7439], ["Tm", 0.3016, 0.4859, 0.6637], ["O", 0.0335, 0.3513, 0.8513], ["O", 0.8332, 0.6803, 0.9595], ["Zn", 0.3998, 0.4356, 0.7163], ["O", 0.3941, 0.2722, 0.7985], ["O", 0.0756, 0.2169, 0.7895], ["O", 0.5018, 0.0071, 0.6372], ["Zn", 0.0484, 0.2024, 0.8293], ["Zn", 0.5431, 0.0203, 0.7738], ["O", 0.1698, 0.3232, 0.96], ["O", 0.9389, 0.8194, 0.7309], ["O", 0.0249, 0.8435, 0.8651], ["Tm", 0.273, 0.7378, 0.772], ["Zn", 0.1524, 0.4134, 0.7732], ["O", 0.6677, 0.3306, 0.6366], ["Tm", 0.9693, 0.4826, 0.7154], ["O", 0.5308, 0.7609, 0.9075], ["Tm", 0.7335, 0.6295, 0.7227], ["O", 0.8354, 0.6773, 0.6359], ["O", 0.979, 0.3347, 0.7474], ["Zn", 0.4897, 0.3456, 0.945], ["N", 0.5039, 0.5198, 0.9577], ["Tm", 0.0089, 0.3424, 0.9354], ["Zn", 0.3617, 0.0217, 0.9379], ["O", 0.6262, 0.2376, 0.8106], ["Zn", 0.404, 0.6351, 0.8225], ["O", 0.4794, 0.4832, 0.6365], ["Tm", 0.1837, 0.6909, 0.933], ["O", 0.3442, 0.1665, 0.9616], ["Zn", 0.712, 0.4238, 0.8288], ["O", 0.8369, 0.17, 0.9597], ["O", 0.1818, 0.8481, 0.9614], ["O", 0.2432, 0.3562, 0.7422], ["Zn", 0.4766, 0.8268, 0.6454], ["O", 0.203, 0.2221, 0.8586], ["Zn", 0.0106, 0.8344, 0.6536], ["Zn", 0.1519, 0.1609, 0.6539], ["N", 0.7008, 0.0882, 0.8677], ["Zn", 0.4124, 0.1227, 0.8177], ["Zn", 0.8438, 0.0073, 0.9442], ["Tm", 0.4973, 0.3179, 0.6635], ["O", 0.8221, 0.1475, 0.6391], ["Zn", 0.9745, 0.3246, 0.6576], ["Zn", 0.0187, 0.843, 0.9421], ["N", 0.3275, 0.575, 0.7866], ["O", 0.1171, 0.4415, 0.689], ["Zn", 0.8914, 0.1502, 0.7706], ["O", 0.3381, 0.6802, 0.9613], ["Zn", 0.7613, 0.7029, 0.791], ["Zn", 0.3252, 0.9999, 0.6568], ["O", 0.2136, 0.5132, 0.9115], ["O", 0.8361, 0.3543, 0.9128], ["Tm", 0.6191, 0.3518, 0.7688]]}, "structure_after_r2scan": {"lattice_angstrom": [[9.567, 5.524, 0.0], [-9.567, 5.524, 0.0], [0.0, 0.0, 47.02]], "sites_fractional": [["Ga", 0.9931, 0.493, 0.5962], ["Ga", 0.1659, 0.8299, 0.5953], ["Ga", 0.9978, 0.9963, 0.5958], ["Ga", 0.1609, 0.3286, 0.5969], ["Ga", 0.3233, 0.6592, 0.5985], ["Ga", 0.3297, 0.163, 0.5966], ["Ga", 0.4928, 0.4932, 0.5971], ["Ga", 0.6618, 0.8304, 0.5949], ["Ga", 0.4984, 0.0007, 0.5964], ["Ga", 0.6653, 0.3307, 0.5969], ["Ga", 0.8326, 0.6658, 0.5964], ["Ga", 0.8299, 0.1608, 0.5983], ["N", 0.1604, 0.66, 0.5826], ["N", 0.3323, 0.9986, 0.5826], ["N", 0.1639, 0.1641, 0.583], ["N", 0.3281, 0.4959, 0.5835], ["N", 0.4928, 0.8294, 0.5833], ["N", 0.4978, 0.3297, 0.5833], ["N", 0.662, 0.6619, 0.5836], ["N", 0.8306, 0.9969, 0.583], ["N", 0.6668, 0.1647, 0.5834], ["N", 0.8292, 0.4979, 0.5829], ["N", 0.9986, 0.8311, 0.5825], ["N", 0.9941, 0.3267, 0.5833], ["Ga", 0.1662, 0.6656, 0.5415], ["Ga", 0.3335, 0.0002, 0.5414], ["Ga", 0.1667, 0.1668, 0.5416], ["Ga", 0.3326, 0.4998, 0.542], ["Ga", 0.4982, 0.8326, 0.5418], ["Ga", 0.4999, 0.333, 0.5418], ["Ga", 0.6659, 0.6656, 0.5418], ["Ga", 0.8334, 0.0004, 0.5415], ["Ga", 0.6672, 0.1666, 0.5418], ["Ga", 0.8329, 0.4998, 0.5416], ["Ga", 0.9998, 0.8331, 0.5413], ["Ga", 0.9992, 0.3323, 0.5418], ["N", 0.0, 0.5, 0.5279], ["N", 0.1667, 0.8333, 0.5279], ["N", 0.0, 0.0, 0.5279], ["N", 0.1667, 0.3333, 0.5279], ["N", 0.3333, 0.6667, 0.5279], ["N", 0.3333, 0.1667, 0.5279], ["N", 0.5, 0.5, 0.5279], ["N", 0.6667, 0.8333, 0.5279], ["N", 0.5, 0.0, 0.5279], ["N", 0.6667, 0.3333, 0.5279], ["N", 0.8333, 0.6667, 0.5279], ["N", 0.8333, 0.1667, 0.5279], ["Ga", 0.0, 0.5, 0.4862], ["Ga", 0.1667, 0.8333, 0.4862], ["Ga", 0.0, 0.0, 0.4862], ["Ga", 0.1667, 0.3333, 0.4862], ["Ga", 0.3333, 0.6667, 0.4862], ["Ga", 0.3333, 0.1667, 0.4862], ["Ga", 0.5, 0.5, 0.4862], ["Ga", 0.6667, 0.8333, 0.4862], ["Ga", 0.5, 0.0, 0.4862], ["Ga", 0.6667, 0.3333, 0.4862], ["Ga", 0.8333, 0.6667, 0.4862], ["Ga", 0.8333, 0.1667, 0.4862], ["N", 0.1667, 0.6667, 0.4726], ["N", 0.3333, 1.0, 0.4726], ["N", 0.1667, 0.1667, 0.4726], ["N", 0.3333, 0.5, 0.4726], ["N", 0.5, 0.8333, 0.4726], ["N", 0.5, 0.3333, 0.4726], ["N", 0.6667, 0.6667, 0.4726], ["N", 0.8333, 1.0, 0.4726], ["N", 0.6667, 0.1667, 0.4726], ["N", 0.8333, 0.5, 0.4726], ["N", 0.0, 0.8333, 0.4726], ["N", 1.0, 0.3333, 0.4726], ["Ga", 0.1667, 0.6667, 0.431], ["Ga", 0.3333, 1.0, 0.431], ["Ga", 0.1667, 0.1667, 0.431], ["Ga", 0.3333, 0.5, 0.431], ["Ga", 0.5, 0.8333, 0.431], ["Ga", 0.5, 0.3333, 0.431], ["Ga", 0.6667, 0.6667, 0.431], ["Ga", 0.8333, 1.0, 0.431], ["Ga", 0.6667, 0.1667, 0.431], ["Ga", 0.8333, 0.5, 0.431], ["Ga", 0.0, 0.8333, 0.431], ["Ga", 1.0, 0.3333, 0.431], ["N", 0.0, 0.5, 0.4174], ["N", 0.1667, 0.8333, 0.4174], ["N", 0.0, 0.0, 0.4174], ["N", 0.1667, 0.3333, 0.4174], ["N", 0.3333, 0.6667, 0.4174], ["N", 0.3333, 0.1667, 0.4174], ["N", 0.5, 0.5, 0.4174], ["N", 0.6667, 0.8333, 0.4174], ["N", 0.5, 0.0, 0.4174], ["N", 0.6667, 0.3333, 0.4174], ["N", 0.8333, 0.6667, 0.4174], ["N", 0.8333, 0.1667, 0.4174], ["Ga", 0.0, 0.5, 0.3758], ["Ga", 0.1667, 0.8333, 0.3758], ["Ga", 0.0, 0.0, 0.3758], ["Ga", 0.1667, 0.3333, 0.3758], ["Ga", 0.3333, 0.6667, 0.3758], ["Ga", 0.3333, 0.1667, 0.3758], ["Ga", 0.5, 0.5, 0.3758], ["Ga", 0.6667, 0.8333, 0.3758], ["Ga", 0.5, 0.0, 0.3758], ["Ga", 0.6667, 0.3333, 0.3758], ["Ga", 0.8333, 0.6667, 0.3758], ["Ga", 0.8333, 0.1667, 0.3758], ["N", 0.1667, 0.6667, 0.3622], ["N", 0.3333, 1.0, 0.3622], ["N", 0.1667, 0.1667, 0.3622], ["N", 0.3333, 0.5, 0.3622], ["N", 0.5, 0.8333, 0.3622], ["N", 0.5, 0.3333, 0.3622], ["N", 0.6667, 0.6667, 0.3622], ["N", 0.8333, 1.0, 0.3622], ["N", 0.6667, 0.1667, 0.3622], ["N", 0.8333, 0.5, 0.3622], ["N", 0.0, 0.8333, 0.3622], ["N", 1.0, 0.3333, 0.3622], ["H", 0.3333, 1.0, 0.3405], ["H", 0.1667, 0.1667, 0.3405], ["H", 0.3333, 0.5, 0.3405], ["H", 0.5, 0.8333, 0.3405], ["H", 0.6667, 0.6667, 0.3405], ["H", 0.6667, 0.1667, 0.3405], ["H", 0.8333, 0.5, 0.3405], ["H", 0.0, 0.8333, 0.3405], ["H", 1.0, 0.3333, 0.3405], ["Ga", 0.0066, 0.5056, 0.0006], ["Ga", 0.1727, 0.8382, 0.0004], ["Ga", 0.0036, 0.0013, 0.0009], ["Ga", 0.1712, 0.3337, 0.0003], ["Ga", 0.3367, 0.6706, 0.0009], ["Ga", 0.3398, 0.169, 0.0011], ["Ga", 0.5027, 0.5065, 0.9976], ["Ga", 0.6697, 0.836, 0.001], ["Ga", 0.5048, 0.0033, 0.0003], ["Ga", 0.6709, 0.3418, 0.9996], ["Ga", 0.8357, 0.6718, 0.9993], ["Ga", 0.8357, 0.1691, 0.0002], ["N", 0.1709, 0.6712, 0.0142], ["N", 0.339, 0.0029, 0.0143], ["N", 0.1708, 0.1678, 0.0138], ["N", 0.3348, 0.5022, 0.0135], ["N", 0.5038, 0.8367, 0.0141], ["N", 0.5041, 0.3397, 0.0134], ["N", 0.6697, 0.6696, 0.0137], ["N", 0.8374, 0.004, 0.0137], ["N", 0.6711, 0.1733, 0.0131], ["N", 0.839, 0.5061, 0.0131], ["N", 0.0037, 0.8353, 0.0136], ["N", 0.0037, 0.3356, 0.0131], ["Ga", 0.1673, 0.6674, 0.0554], ["Ga", 0.3341, 0.0003, 0.0554], ["Ga", 0.1673, 0.1669, 0.0553], ["Ga", 0.334, 0.5003, 0.0549], ["Ga", 0.5004, 0.8338, 0.0554], ["Ga", 0.5008, 0.3349, 0.0548], ["Ga", 0.6667, 0.6664, 0.0549], ["Ga", 0.8337, 0.0005, 0.0553], ["Ga", 0.6671, 0.1678, 0.0549], ["Ga", 0.8339, 0.501, 0.0549], ["Ga", 0.0002, 0.833, 0.0551], ["Ga", 0.0006, 0.3336, 0.055], ["N", 0.0, 0.5, 0.0688], ["N", 0.1667, 0.8333, 0.0688], ["N", 0.0, 0.0, 0.0688], ["N", 0.1667, 0.3333, 0.0688], ["N", 0.3333, 0.6667, 0.0688], ["N", 0.3333, 0.1667, 0.0688], ["N", 0.5, 0.5, 0.0688], ["N", 0.6667, 0.8333, 0.0688], ["N", 0.5, 0.0, 0.0688], ["N", 0.6667, 0.3333, 0.0688], ["N", 0.8333, 0.6667, 0.0688], ["N", 0.8333, 0.1667, 0.0688], ["Ga", 0.0, 0.5, 0.1105], ["Ga", 0.1667, 0.8333, 0.1105], ["Ga", 0.0, 0.0, 0.1105], ["Ga", 0.1667, 0.3333, 0.1105], ["Ga", 0.3333, 0.6667, 0.1105], ["Ga", 0.3333, 0.1667, 0.1105], ["Ga", 0.5, 0.5, 0.1105], ["Ga", 0.6667, 0.8333, 0.1105], ["Ga", 0.5, 0.0, 0.1105], ["Ga", 0.6667, 0.3333, 0.1105], ["Ga", 0.8333, 0.6667, 0.1105], ["Ga", 0.8333, 0.1667, 0.1105], ["N", 0.1667, 0.6667, 0.1241], ["N", 0.3333, 1.0, 0.1241], ["N", 0.1667, 0.1667, 0.1241], ["N", 0.3333, 0.5, 0.1241], ["N", 0.5, 0.8333, 0.1241], ["N", 0.5, 0.3333, 0.1241], ["N", 0.6667, 0.6667, 0.1241], ["N", 0.8333, 1.0, 0.1241], ["N", 0.6667, 0.1667, 0.1241], ["N", 0.8333, 0.5, 0.1241], ["N", 0.0, 0.8333, 0.1241], ["N", 1.0, 0.3333, 0.1241], ["Ga", 0.1667, 0.6667, 0.1657], ["Ga", 0.3333, 1.0, 0.1657], ["Ga", 0.1667, 0.1667, 0.1657], ["Ga", 0.3333, 0.5, 0.1657], ["Ga", 0.5, 0.8333, 0.1657], ["Ga", 0.5, 0.3333, 0.1657], ["Ga", 0.6667, 0.6667, 0.1657], ["Ga", 0.8333, 1.0, 0.1657], ["Ga", 0.6667, 0.1667, 0.1657], ["Ga", 0.8333, 0.5, 0.1657], ["Ga", 0.0, 0.8333, 0.1657], ["Ga", 1.0, 0.3333, 0.1657], ["N", 0.0, 0.5, 0.1793], ["N", 0.1667, 0.8333, 0.1793], ["N", 0.0, 0.0, 0.1793], ["N", 0.1667, 0.3333, 0.1793], ["N", 0.3333, 0.6667, 0.1793], ["N", 0.3333, 0.1667, 0.1793], ["N", 0.5, 0.5, 0.1793], ["N", 0.6667, 0.8333, 0.1793], ["N", 0.5, 0.0, 0.1793], ["N", 0.6667, 0.3333, 0.1793], ["N", 0.8333, 0.6667, 0.1793], ["N", 0.8333, 0.1667, 0.1793], ["Ga", 0.0, 0.5, 0.2209], ["Ga", 0.1667, 0.8333, 0.2209], ["Ga", 0.0, 0.0, 0.2209], ["Ga", 0.1667, 0.3333, 0.2209], ["Ga", 0.3333, 0.6667, 0.2209], ["Ga", 0.3333, 0.1667, 0.2209], ["Ga", 0.5, 0.5, 0.2209], ["Ga", 0.6667, 0.8333, 0.2209], ["Ga", 0.5, 0.0, 0.2209], ["Ga", 0.6667, 0.3333, 0.2209], ["Ga", 0.8333, 0.6667, 0.2209], ["Ga", 0.8333, 0.1667, 0.2209], ["N", 0.1667, 0.6667, 0.2346], ["N", 0.3333, 1.0, 0.2346], ["N", 0.1667, 0.1667, 0.2346], ["N", 0.3333, 0.5, 0.2346], ["N", 0.5, 0.8333, 0.2346], ["N", 0.5, 0.3333, 0.2346], ["N", 0.6667, 0.6667, 0.2346], ["N", 0.8333, 1.0, 0.2346], ["N", 0.6667, 0.1667, 0.2346], ["N", 0.8333, 0.5, 0.2346], ["N", 0.0, 0.8333, 0.2346], ["N", 1.0, 0.3333, 0.2346], ["H", 0.3333, 1.0, 0.2562], ["H", 0.1667, 0.1667, 0.2562], ["H", 0.3333, 0.5, 0.2562], ["H", 0.5, 0.8333, 0.2562], ["H", 0.6667, 0.6667, 0.2562], ["H", 0.6667, 0.1667, 0.2562], ["H", 0.8333, 0.5, 0.2562], ["H", 0.0, 0.8333, 0.2562], ["H", 1.0, 0.3333, 0.2562], ["O", 0.9194, 0.0038, 0.8409], ["Zn", 0.5991, 0.5847, 0.8597], ["Zn", 0.4297, 0.0934, 0.7258], ["N", 0.6013, 0.159, 0.7465], ["O", 0.6847, 0.505, 0.6827], ["Zn", 0.4736, 0.5599, 0.7675], ["Tm", 0.0515, 0.5368, 0.8402], ["Tm", 0.6412, 0.3633, 0.8905], ["Zn", 0.9597, 0.8553, 0.8287], ["O", 0.324, 0.1588, 0.6359], ["O", 0.1687, 0.0333, 0.9127], ["O", 0.5591, 0.391, 0.851], ["O", 0.8095, 0.0343, 0.7359], ["Zn", 0.089, 0.7885, 0.7104], ["O", 0.438, 0.3294, 0.9045], ["Zn", 0.3374, 0.5051, 0.943], ["Zn", 0.3291, 0.1581, 0.8837], ["Zn", 0.2546, 0.2087, 0.7686], ["Zn", 0.6933, 0.12, 0.8291], ["O", 0.0804, 0.585, 0.7977], ["O", 0.388, 0.5159, 0.8575], ["N", 0.3676, 0.0358, 0.8572], ["Tm", 0.652, 0.662, 0.6598], ["O", 0.0138, 0.2081, 0.9026], ["Zn", 0.5054, 0.8405, 0.9436], ["Zn", 0.6694, 0.9082, 0.8848], ["O", 0.1159, 0.6791, 0.7403], ["O", 0.5228, 0.806, 0.8439], ["O", 0.7257, 0.027, 0.7965], ["Zn", 0.3858, 0.8704, 0.8378], ["O", 0.8149, 0.4964, 0.7409], ["O", 0.1607, 0.9403, 0.6832], ["Zn", 0.195, 0.3695, 0.8795], ["O", 0.9997, 0.6818, 0.9165], ["O", 0.3763, 0.926, 0.7993], ["Zn", 0.8326, 0.9839, 0.6549], ["O", 0.0203, 0.5131, 0.961], ["O", 0.6684, 0.7142, 0.7597], ["O", 0.1708, 0.83, 0.6342], ["Zn", 0.144, 0.6519, 0.6526], ["O", 0.0347, 0.1222, 0.6921], ["Tm", 0.6724, 0.6866, 0.932], ["Zn", 0.9503, 0.6034, 0.7733], ["Zn", 0.6653, 0.1691, 0.6594], ["Zn", 0.6806, 0.1913, 0.9422], ["O", 0.6803, 0.3583, 0.9598], ["O", 0.5383, 0.4494, 0.7456], ["O", 0.8204, 0.9024, 0.9083], ["Zn", 0.8961, 0.6581, 0.8815], ["Zn", 0.1795, 0.1579, 0.9438], ["O", 0.3351, 0.8701, 0.9093], ["Zn", 0.8595, 0.5203, 0.9424], ["O", 0.6543, 0.8339, 0.6345], ["O", 0.7257, 0.7221, 0.8314], ["O", 0.4884, 0.589, 0.6925], ["O", 0.7047, 0.5867, 0.8955], ["O", 0.0044, 0.9987, 0.961], ["Zn", 0.718, 0.8958, 0.8264], ["O", 0.9968, 0.9925, 0.6355], ["Zn", 0.3731, 0.3344, 0.8354], ["O", 0.4672, 0.8351, 0.7505], ["Zn", 0.9068, 0.9552, 0.7141], ["O", 0.787, 0.8369, 0.6846], ["N", 0.3143, 0.6567, 0.6393], ["Tm", 0.0099, 0.0236, 0.8834], ["O", 0.8555, 0.4886, 0.8592], ["O", 0.1468, 0.318, 0.6363], ["O", 0.7652, 0.5197, 0.7947], ["O", 0.9793, 0.4794, 0.6354], ["Zn", 0.0864, 0.9152, 0.76], ["Zn", 0.2118, 0.868, 0.8768], ["O", 0.2359, 0.6997, 0.8595], ["O", 0.0049, 0.6309, 0.6822], ["Zn", 0.3699, 0.6664, 0.8821], ["O", 0.6746, 0.8465, 0.9617], ["Zn", 0.0814, 0.2803, 0.7169], ["Zn", 0.1995, 0.1057, 0.707], ["Zn", 0.7422, 0.1685, 0.7224], ["Zn", 0.8331, 0.5079, 0.6565], ["O", 0.5176, 0.0064, 0.961], ["O", 0.3169, 0.2915, 0.6856], ["Zn", 0.6466, 0.8663, 0.7471], ["Zn", 0.8729, 0.2453, 0.88], ["O", 0.9767, 0.8062, 0.791], ["Zn", 0.5135, 0.0421, 0.8826], ["O", 0.8185, 0.2817, 0.6889], ["O", 0.4803, 0.1289, 0.6845], ["O", 0.5397, 0.1626, 0.9146], ["N", 0.2515, 0.0634, 0.7435], ["Tm", 0.3044, 0.484, 0.6646], ["O", 0.0345, 0.3428, 0.8513], ["O", 0.8376, 0.6815, 0.9594], ["Zn", 0.4004, 0.4265, 0.7174], ["O", 0.3962, 0.2639, 0.7988], ["O", 0.0776, 0.208, 0.7895], ["O", 0.5029, 0.0058, 0.6367], ["Zn", 0.0525, 0.1958, 0.8293], ["Zn", 0.5472, 0.0123, 0.774], ["O", 0.1702, 0.321, 0.9602], ["O", 0.939, 0.8102, 0.7305], ["O", 0.0278, 0.8368, 0.8652], ["Tm", 0.2763, 0.7331, 0.7724], ["Zn", 0.1559, 0.4054, 0.7739], ["O", 0.6692, 0.3278, 0.6364], ["Tm", 0.9731, 0.4769, 0.716], ["O", 0.5289, 0.7535, 0.9082], ["Tm", 0.7327, 0.6187, 0.7234], ["O", 0.8382, 0.6753, 0.6359], ["O", 0.9816, 0.329, 0.7478], ["Zn", 0.49, 0.3434, 0.9443], ["N", 0.5043, 0.5167, 0.9576], ["Tm", 0.0095, 0.3395, 0.9351], ["Zn", 0.3632, 0.0199, 0.9382], ["O", 0.6307, 0.2303, 0.8108], ["Zn", 0.4076, 0.6295, 0.8233], ["O", 0.4814, 0.4818, 0.6366], ["Tm", 0.1869, 0.6902, 0.9327], ["O", 0.3453, 0.1654, 0.9617], ["Zn", 0.7171, 0.4175, 0.8288], ["O", 0.8379, 0.1679, 0.9597], ["O", 0.1857, 0.8485, 0.9612], ["O", 0.2428, 0.3454, 0.7426], ["Zn", 0.4796, 0.8267, 0.6451], ["O", 0.204, 0.2135, 0.8589], ["Zn", 0.0122, 0.8349, 0.6536], ["Zn", 0.1548, 0.1596, 0.6541], ["N", 0.6997, 0.0822, 0.8688], ["Zn", 0.416, 0.1158, 0.8182], ["Zn", 0.8432, 0.0041, 0.9441], ["Tm", 0.5011, 0.316, 0.664], ["O", 0.8243, 0.1466, 0.6386], ["Zn", 0.9769, 0.3214, 0.658], ["Zn", 0.0252, 0.846, 0.9412], ["N", 0.3297, 0.5675, 0.7874], ["O", 0.1186, 0.4333, 0.6897], ["Zn", 0.8937, 0.1439, 0.7711], ["O", 0.3388, 0.6779, 0.9614], ["Zn", 0.7631, 0.6926, 0.7916], ["Zn", 0.3266, 0.9971, 0.6567], ["O", 0.2152, 0.5105, 0.9114], ["O", 0.8374, 0.3506, 0.9129], ["Tm", 0.6205, 0.3398, 0.7693]]}, "definitions": "The barrier for holes is the channel's valence edge less the insulator's, and that for electrons is the insulator's conduction edge less the channel's. By our own rule, the glass's valence edge passes over one filled level for every 20 anions, which in oxides usually puts it 0.2 to 0.7 eV under the highest, and with nitrogen can put it further. Its conduction edge passes over up to as many empty levels that are spread over fewer than ten atoms.", "run_times": ["r²SCAN and HSE06 on the channel's crystal in our DFT code (4 atoms): 11 s on 16 vCPUs (Intel Xeon).", "melt, quench and vibrations of the glass with PET-MAD, 6 runs (133 atoms): 1,304 to 1,911 s each on 4 vCPUs (Intel Xeon).", "r²SCAN relaxation of the glass in our DFT code, 6 runs (133 atoms): 238 to 992 s each on 16 vCPUs (AMD EPYC, Intel Xeon).", "levels of the glass in our DFT code, once with HSE06 and twice with dielectric-dependent PBE0, 6 runs (133 atoms): 801 to 1,155 s each on 16 vCPUs (Intel Xeon).", "melt and quench of the insulator on the channel with PET-MAD, 10 runs (310 atoms): 680 to 1,289 s each on 16 vCPUs (AMD EPYC, Intel Xeon).", "r²SCAN relaxation of the stack in our DFT code, 10 runs (400 atoms): 416 to 862 s each on 16 vCPUs (AMD EPYC, Intel Xeon)."]}